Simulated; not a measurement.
{"formula": "PtSi3As2", "space_group": "P1", "property": "effective masses", "method": {"name": "r²SCAN without spin–orbit coupling or phonons, as the bare bands' conductivity masses, averaged over each edge's carriers at 300 K", "program": "The DFT code and BoltzTraP2 26.3.1", "known_error": "In our tests against HSE06 with spin–orbit coupling, r²SCAN's mean masses were 8% off for the electrons of 12 semiconductors and 13% off for the holes of nine, which were mostly too light."}, "notes": ["A carrier's mass is the harmonic mean over directions.", "The distance to the next band is the least at one k-point, among the states within 0.1 eV of the edge.", "Coordinates of k are in the reciprocal axes of the conventional cell."], "structure": {"cell": {"a": 4.981, "b": 5.672, "c": 8.334, "alpha": 91.86, "beta": 93.25, "gamma": 108.06}, "sites": [["Pt", "1a", 0, 0, 0], ["Pt", "1a", 0.1417, 0.277, 0.428], ["Si", "1a", 0.1945, 0.7468, 0.8361], ["Si", "1a", 0.3239, 0.0518, 0.2341], ["Si", "1a", 0.4845, 0.312, 0.6563], ["Si", "1a", 0.7251, 0.6182, 0.102], ["Si", "1a", 0.8125, 0.2491, 0.1872], ["Si", "1a", 0.8188, 0.9044, 0.5021], ["As", "1a", 0.3373, 0.4081, 0.9124], ["As", "1a", 0.4394, 0.6853, 0.3144], ["As", "1a", 0.6402, 0.9866, 0.7515], ["As", "1a", 0.9402, 0.5613, 0.5942]], "relaxed_in": "r²SCAN", "starting_structure": "a calculated one from the Alexandria database"}, "values": {"electron_mass_mₑ": 0.25, "electron_masses_by_direction_mₑ": {"at 12° from [1−1−1]": 0.12, "at 13° from [1−11]": 0.3, "at 9° from [110]": 1.3}, "electron_density_of_states_mass_mₑ": 0.36, "effective_density_of_conduction_states_at_300_K_per_cm3": 5.4e+18, "conduction_bottom_at": "Γ", "distance_to_the_next_conduction_band_eV": 0.77, "hole_mass_mₑ": 0.32, "hole_masses_by_direction_mₑ": {"at 17° from [101]": 0.16, "at 19° from [1−10]": 0.62, "at 18° from [11−1]": 0.78}, "hole_density_of_states_mass_mₑ": 0.7, "effective_density_of_valence_states_at_300_K_per_cm3": 1.5e+19, "valence_top_at": "near k = (0.39, −0.62, 0.19)", "distance_to_the_next_valence_band_eV": 0.13}, "ground_state": {"method": "r²SCAN", "program": "dft", "energy_above_hull_meV_per_atom": 0, "magnetic_order": "none"}, "notes_on_the_results": {"notes": ["The remaining notes are on the crystal's structure and ground state.", "At its size, the gap in r²SCAN is typically 20 to 40% too narrow, by our tests, and can be under half the real one."]}, "run_times": {"this_property": ["r²SCAN single point with band energies, 6 runs (12 atoms, 120 k-points): from 11 s (bands at 1 k-point) to 28 s (bands at 320 k-points) on 16 vCPUs, summing to 2.2 min.", "BoltzTraP2, band interpolation and Boltzmann transport (12 atoms, 3 bands, 651 irreducible k-points): 12 s on 4 vCPUs (Intel Xeon).", "Together these used 36 vCPU-minutes."]}}